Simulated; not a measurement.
{"material": "amorphous SiO₂/largely crystalline HfO₂ with an oxide layer of 75% Rb and 25% Ta", "family": "dipole layers between amorphous silica and largely crystalline hafnia", "design": {"dopant": "Ta", "codopant": "Rb", "share": 75}, "added_cations_1e14_per_cm2": {"Rb": 5.44, "Ta": 1.81}, "method": "Learned potentials made this structure. NEP89 quenched the two films, and PET-MAD relaxed them, and then, with every mass set to 25 u, melted the middle of the stack at 5000 K, held it at 3200 K for 4.5 ps, cooled it to 1400 K in 9 ps and then to 100 K, and relaxed it. r²SCAN at 500 eV (PAW, Γ point, dipole correction) then relaxed it for up to 12 steps, towards 0.12 eV/Å. Atoms tagged 0 stayed where the potentials put them, and those tagged 2 moved as one body. The undoped stacks' and crystalline oxides' values were calculated beforehand in the DFT code, with the same PAW files. A threshold shift is the vacuum step of a blank, which is the same stack with a layer of HfO₂, less this stack's.", "check_against_measurements": "This method missed its check: for six elements, differences between mean shifts were 0.32 V off, where 0.25 was allowed and predicting no change gives 0.44. That supports a large change's direction, and not its size. The other quantities are unchecked. No measured shift was compared for Rb.", "limits": "There is no silicon channel, gate metal or fixed charge, and the layer was put at the interface by hand. The potentials have no explicit long-range electrostatics. PET-MAD's energies favour large dipoles more than r²SCAN's do, so it probably exaggerates differences between layers. The slab's free faces can set its gap. The melt's height is fixed by an assumed volume for each oxide, which the added thickness mostly repeats.", "note": "This is one small glass. Its step scatters from glass to glass by 0.6 to 1.2 V, depending on the layer, so only the mean of many is a prediction. A state's shares are as the DFT code divides it among the atoms, and another division would give other shares.", "zero_of_the_shifts": "The blank only adds HfO₂ to HfO₂, which should shift nothing, yet its vacuum step lies 0.26 ± 0.05 V from that of the stack with no layer, for an unknown cause. So the zero of these shifts is unsure by about that much, and those from the blank were mostly more negative than the measured ones.", "threshold_shift_of_all_cells_V": {"mean": -1.514, "standard_error": 0.102, "cells": 122, "mean_from_the_stack_with_no_layer": -1.242}, "r2SCAN": {"vacuum_step_hafnia_less_silica_eV": 3.033, "slab_gap_eV": 1.671, "highest_filled_state_shares": {"O": 0.95, "Si": 0.0, "Hf": 0.05, "Ta": 0.0, "Rb": 0.0}, "lowest_empty_state_shares": {"O": 0.67, "Si": 0.24, "Hf": 0.0, "Ta": 0.0, "Rb": 0.09}, "threshold_shift_V": -4.577, "largest_force_left_eV_per_angstrom": 0.091, "dopants": {"Rb": {"effective_coordination_number": 5.93, "oxygen_bond_angstrom": 2.919, "share_of_its_oxygens_on_Si": 0.72, "share_of_its_oxygens_on_Hf": 0.25}, "Ta": {"effective_coordination_number": 4.2, "oxygen_bond_angstrom": 1.885, "share_of_its_oxygens_on_Si": 0.44, "share_of_its_oxygens_on_Hf": 0.44}}, "Si_O_Si_bridges": 44, "oxygens_on_one_Si": 8, "O_O_bonds": 0}, "structure_from_the_learned_potentials": {"cell_angstrom": [10.5, 10.5, 30.0], "elements": "O Si Si Si O O O Si O O O O O O O Si O O Si Si O O Si O O Si O O Si O Si O Si O Si O O O Si O O O O O Si Si O O O Si O O O O Si O O Si O O O O O Si O Si O Si Si Si O O O O O Hf O Hf O O Hf Hf Hf Hf Hf O O O Hf O O O O Hf O Hf O O O O O O O O O O O O O Hf O Hf Hf O Hf Hf O O O O Hf Hf O O O Hf O O Hf O Hf Hf Hf O O O Hf O O O O Hf O O O Ta Ta Rb Rb O O Rb O O O O Rb O Rb Rb", "tags": "1110101001101010110001001000111010000111111011110110101010000101001110101111211111112121212222212212122212221221222111112111222111222211221221211111111111111111", "positions_angstrom": [[9.797, 8.376, 13.664], [7.494, 9.668, 10.565], [0.415, 8.269, 12.503], [6.634, 8.382, 7.756], [0.518, 3.622, 14.702], [3.826, 2.789, 9.071], [9.024, 10.159, 10.361], [9.465, 2.589, 8.524], [0.504, 2.255, 8.06], [8.724, 7.857, 16.022], [0.728, 9.659, 11.793], [0.215, 10.23, 8.018], [7.423, 8.451, 11.66], [9.564, 5.928, 6.336], [6.588, 0.395, 11.118], [0.152, 10.073, 6.382], [2.398, 3.32, 11.207], [7.248, 3.996, 11.488], [8.408, 1.641, 6.087], [4.251, 2.934, 7.531], [5.741, 6.997, 7.758], [5.206, 0.616, 13.488], [5.97, 5.375, 7.679], [7.142, 5.053, 6.615], [5.886, 6.374, 11.261], [5.689, 0.572, 6.349], [8.088, 7.968, 7.213], [10.138, 7.206, 8.647], [10.254, 0.361, 11.242], [1.837, 7.906, 13.177], [6.072, 4.836, 10.753], [8.391, 1.663, 7.722], [3.824, 2.732, 10.695], [6.766, 9.087, 9.198], [2.854, 0.858, 6.395], [1.548, 0.157, 5.723], [4.211, 0.313, 5.679], [0.965, 0.914, 10.198], [10.185, 6.311, 10.064], [5.294, 6.798, 16.774], [4.89, 3.823, 11.161], [1.369, 5.174, 12.705], [0.799, 5.125, 10.056], [4.683, 4.481, 7.232], [9.879, 7.419, 15.018], [2.286, 7.719, 14.732], [4.915, 9.022, 11.766], [9.23, 2.746, 10.122], [3.076, 2.492, 6.47], [8.799, 4.015, 11.105], [8.84, 5.498, 10.363], [6.43, 4.784, 9.115], [0.019, 7.308, 11.266], [9.149, 4.119, 8.127], [5.99, 7.777, 12.105], [2.651, 0.53, 8.005], [3.137, 5.94, 10.695], [9.586, 7.378, 7.114], [9.504, 0.503, 5.688], [8.792, 3.213, 5.688], [6.974, 1.133, 5.498], [4.067, 1.179, 11.158], [6.045, 9.573, 6.843], [5.188, 0.214, 11.986], [5.433, 1.809, 7.386], [8.686, 4.574, 6.634], [9.865, 1.264, 12.43], [0.078, 4.708, 13.574], [2.043, 4.964, 11.212], [1.196, 0.878, 8.639], [9.592, 4.033, 12.494], [10.424, 8.464, 6.216], [6.523, 5.161, 18.645], [1.63, 2.482, 20.8], [5.094, 5.119, 20.697], [7.549, 9.059, 17.182], [10.282, 1.166, 22.686], [3.37, 4.035, 20.351], [5.087, 7.795, 20.729], [10.22, 2.287, 18.918], [5.047, 1.25, 19.401], [10.189, 3.736, 20.419], [10.237, 8.729, 20.32], [6.808, 9.09, 20.377], [6.782, 4.945, 24.075], [6.801, 7.958, 18.697], [5.033, 8.897, 24.439], [8.732, 10.158, 20.02], [5.033, 7.529, 22.969], [1.369, 4.978, 20.215], [3.277, 3.694, 22.489], [6.782, 6.413, 22.68], [10.285, 3.694, 22.492], [10.281, 4.943, 24.078], [3.28, 1.165, 22.684], [8.397, 1.275, 18.911], [5.029, 3.648, 24.44], [1.534, 8.894, 24.441], [8.472, 2.425, 20.836], [10.281, 6.413, 22.685], [6.734, 2.496, 18.813], [1.534, 3.647, 24.452], [1.531, 0.836, 24.502], [8.532, 0.84, 24.5], [5.019, 10.296, 20.76], [8.528, 6.092, 24.498], [6.789, 3.692, 22.492], [5.033, 0.838, 24.494], [5.046, 2.587, 20.884], [5.032, 2.279, 22.968], [6.789, 8.942, 22.486], [1.718, 1.421, 19.045], [1.531, 7.528, 22.966], [1.53, 6.09, 24.499], [8.532, 7.53, 22.967], [1.677, 6.485, 18.874], [6.558, 10.48, 18.727], [8.695, 4.923, 20.242], [1.259, 10.184, 20.016], [1.605, 7.725, 20.833], [10.282, 10.19, 24.072], [3.223, 9.146, 20.275], [3.259, 7.845, 18.77], [0.911, 7.611, 15.596], [3.283, 6.414, 22.684], [6.784, 10.194, 24.071], [10.284, 8.943, 22.485], [3.402, 0.146, 18.804], [6.868, 4.049, 20.261], [8.469, 7.841, 20.919], [1.531, 2.281, 22.975], [8.534, 2.283, 22.973], [3.281, 10.19, 24.071], [8.537, 3.648, 24.45], [8.598, 0.253, 17.166], [3.453, 2.622, 18.887], [3.281, 4.942, 24.076], [6.785, 1.164, 22.681], [1.221, 5.099, 17.355], [5.033, 6.09, 24.502], [8.535, 8.897, 24.442], [5.153, 6.5, 19.038], [3.281, 8.942, 22.484], [3.485, 5.348, 18.782], [3.396, 6.564, 14.854], [1.638, 3.626, 16.285], [4.923, 7.805, 15.326], [4.187, 0.885, 16.01], [5.886, 4.198, 16.273], [3.29, 3.588, 15.633], [1.527, 1.912, 17.032], [1.776, 5.024, 7.525], [9.823, 5.9, 14.391], [0.042, 7.644, 18.722], [6.049, 9.284, 15.921], [3.283, 8.946, 15.232], [2.851, 8.484, 10.084], [5.898, 7.433, 13.692], [8.012, 0.655, 14.2], [1.969, 1.423, 13.395]]}, "structure_after_r2SCAN": {"cell_angstrom": [10.5, 10.5, 30.0], "elements": "O Si Si Si O O O Si O O O O O O O Si O O Si Si O O Si O O Si O O Si O Si O Si O Si O O O Si O O O O O Si Si O O O Si O O O O Si O O Si O O O O O Si O Si O Si Si Si O O O O O Hf O Hf O O Hf Hf Hf Hf Hf O O O Hf O O O O Hf O Hf O O O O O O O O O O O O O Hf O Hf Hf O Hf Hf O O O O Hf Hf O O O Hf O O Hf O Hf Hf Hf O O O Hf O O O O Hf O O O Ta Ta Rb Rb O O Rb O O O O Rb O Rb Rb", "tags": "1110101001101010110001001000111010000111111011110110101010000101001110101111211111112121212222212212122212221221222111112111222111222211221221211111111111111111", "positions_angstrom": [[9.993, 8.088, 13.579], [7.585, 9.64, 10.529], [0.624, 8.169, 12.447], [6.634, 8.382, 7.756], [1.008, 3.409, 14.467], [3.826, 2.789, 9.071], [9.11, 10.117, 10.291], [9.465, 2.589, 8.524], [0.504, 2.255, 8.06], [8.998, 7.545, 15.947], [0.787, 9.602, 11.77], [0.215, 10.23, 8.018], [7.56, 8.392, 11.579], [9.564, 5.928, 6.336], [6.708, 0.374, 11.094], [0.152, 10.073, 6.382], [2.451, 3.228, 11.172], [7.322, 4.037, 11.524], [8.408, 1.641, 6.087], [4.251, 2.934, 7.531], [5.741, 6.997, 7.758], [5.34, 0.58, 13.448], [5.97, 5.375, 7.679], [7.142, 5.053, 6.615], [5.898, 6.362, 11.186], [5.689, 0.572, 6.349], [8.088, 7.968, 7.213], [10.138, 7.206, 8.647], [10.31, 0.3, 11.24], [2.098, 7.94, 13.069], [6.111, 4.807, 10.76], [8.391, 1.663, 7.722], [3.89, 2.662, 10.695], [6.766, 9.087, 9.198], [2.854, 0.858, 6.395], [1.548, 0.157, 5.723], [4.211, 0.313, 5.679], [0.999, 0.89, 10.195], [10.27, 6.258, 10.031], [5.613, 6.391, 16.584], [4.971, 3.742, 11.162], [1.524, 5.193, 12.523], [0.805, 5.002, 9.944], [4.683, 4.481, 7.232], [10.161, 7.16, 14.96], [2.567, 7.609, 14.621], [5.066, 8.981, 11.747], [9.215, 2.737, 10.112], [3.076, 2.492, 6.47], [8.876, 4.004, 11.136], [8.915, 5.51, 10.418], [6.43, 4.784, 9.115], [0.308, 7.259, 11.142], [9.149, 4.119, 8.127], [6.134, 7.727, 12.066], [2.651, 0.53, 8.005], [3.184, 5.747, 10.311], [9.586, 7.378, 7.114], [9.504, 0.503, 5.688], [8.792, 3.213, 5.688], [6.974, 1.133, 5.498], [4.174, 1.104, 11.105], [6.045, 9.573, 6.843], [5.313, 0.175, 11.957], [5.433, 1.809, 7.386], [8.686, 4.574, 6.634], [9.876, 1.176, 12.427], [0.381, 4.524, 13.487], [2.114, 4.857, 11.033], [1.196, 0.878, 8.639], [9.78, 3.938, 12.443], [10.424, 8.464, 6.216], [6.985, 4.729, 18.483], [2.11, 2.01, 20.621], [5.567, 4.675, 20.548], [7.867, 8.769, 17.115], [10.768, 0.695, 22.527], [3.838, 3.58, 20.21], [5.57, 7.342, 20.594], [10.707, 1.848, 18.725], [5.512, 0.809, 19.277], [10.668, 3.276, 20.27], [10.718, 8.288, 20.151], [7.284, 8.613, 20.248], [7.268, 4.474, 23.916], [7.189, 7.529, 18.536], [5.52, 8.426, 24.28], [9.232, 9.662, 19.699], [5.52, 7.058, 22.81], [1.83, 4.512, 20.059], [3.764, 3.223, 22.33], [7.268, 5.941, 22.521], [10.772, 3.223, 22.333], [10.768, 4.472, 23.918], [3.766, 0.694, 22.524], [8.878, 0.878, 18.751], [5.515, 3.176, 24.28], [2.021, 8.422, 24.282], [8.955, 1.939, 20.655], [10.767, 5.942, 22.525], [7.193, 2.061, 18.642], [2.02, 3.176, 24.292], [2.017, 0.365, 24.342], [9.018, 0.369, 24.341], [5.481, 9.849, 20.616], [9.014, 5.62, 24.339], [7.275, 3.221, 22.332], [5.519, 0.367, 24.334], [5.527, 2.154, 20.727], [5.519, 1.808, 22.809], [7.276, 8.471, 22.327], [2.189, 0.992, 18.868], [2.017, 7.057, 22.807], [2.017, 5.619, 24.34], [9.019, 7.059, 22.808], [2.166, 6.076, 18.783], [7.033, 10.052, 18.625], [9.17, 4.444, 20.079], [1.739, 9.75, 19.842], [2.097, 7.27, 20.662], [10.768, 9.719, 23.913], [3.696, 8.718, 20.13], [3.754, 7.422, 18.618], [1.19, 7.454, 15.456], [3.77, 5.943, 22.525], [7.27, 9.722, 23.912], [10.77, 8.472, 22.326], [3.878, -0.286, 18.644], [7.332, 3.599, 20.103], [8.946, 7.406, 20.745], [2.017, 1.81, 22.816], [9.02, 1.812, 22.814], [3.767, 9.719, 23.912], [9.023, 3.177, 24.291], [8.932, -0.045, 16.923], [3.926, 2.183, 18.728], [3.767, 4.471, 23.916], [7.272, 0.693, 22.522], [1.7, 4.805, 17.154], [5.52, 5.619, 24.342], [9.022, 8.426, 24.283], [5.605, 6.044, 18.926], [3.767, 8.471, 22.325], [3.938, 4.903, 18.654], [3.63, 6.411, 14.623], [2.142, 3.364, 16.09], [5.188, 7.539, 15.285], [4.641, 0.712, 16.033], [6.545, 3.857, 16.064], [3.801, 3.366, 15.458], [2.027, 1.638, 16.808], [1.946, 5.221, 7.55], [10.124, 5.63, 14.393], [0.546, 7.222, 18.546], [6.324, 8.99, 15.879], [3.566, 8.765, 15.218], [3.014, 8.418, 10.119], [6.158, 7.315, 13.611], [8.13, 0.296, 14.215], [2.152, 0.935, 13.584]]}, "run_times": ["melt and quench of 2 cells with the learned potential PET-MAD, 64 runs (160 atoms): 2,483 to 6,581 s each on 4 vCPUs (AMD EPYC, Intel Xeon).", "r²SCAN relaxation, 122 runs (160 atoms): 119 to 1,539 s each on 16 vCPUs (AMD EPYC, Intel Xeon).", "HSE06 single point, 3 runs (160 atoms): 380 to 467 s each on 16 vCPUs (AMD EPYC)."]}